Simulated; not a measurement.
{"formula": "ZrPdSi3", "space_group": "P2/m", "property": "optical response and colour of a metal", "method": {"name": "r²SCAN", "program": "dft", "known_error": "In our tests on 21 metals, its reflectance near 633 nm missed the measured one by 4 percentage points in the median, but by 19 to 28 in copper, TiN and AuAl₂, and in an earlier test by 38 in VN."}, "notes": ["The spectrum is that of independent particles, without local fields or spin–orbit coupling. The free electrons' damping isn't calculated, but taken as 0.1 eV. The transitions between bands are smeared by 0.1 eV, and their lifetimes, which would smooth peaks and dips, are left out.", "A reflectance is a flat surface's at normal incidence, and the colour is that of its mirror reflection in daylight. They and ε are means over polarisations. The film is free-standing and has that mean ε, and the sunlight is AM1.5G. The sphere is far smaller than the wavelength, and a value for a range is a mean over photon energy.", "The lowest plasmon is taken as the first energy at which ε₁ rises through zero with an ε₂ under 2, or under 5 if that zero is sharp. The strongest peak of energy loss can lie far higher. Over 8 eV ε₁ often grazes zero, so the plasmon can be many eV wide, and another zero could have counted. Its energy hasn't been tested against measurement."], "structure": {"cell": {"a": 4.103, "b": 3.806, "c": 10.743, "beta": 99.98}, "sites": [["Zr", "2m", 0.1883, 0, 0.3577], ["Pd", "2n", 0.3546, 0.5, 0.7717], ["Si", "2m", 0.4522, 0, 0.1042], ["Si", "2n", 0.073, 0.5, 0.1114], ["Si", "2n", 0.2749, 0.5, 0.5535]], "relaxed_in": "r²SCAN", "starting_structure": "a calculated one from the Alexandria database"}, "values": {"unscreened_plasma_energy_of_free_electrons_eV": 3.22, "least_unscreened_plasma_energy_over_polarisations_eV": 2.38, "polarisation_of_plasmon_and_onset": "in the direction in which the crystal conducts best", "lowest_plasmon_eV": 18.19, "interband_onset_eV": null, "reflectance_percent": {"450 nm": 51, "550 nm": 54, "633 nm": 55, "650 nm": 55}, "permittivity_at_633_nm": {"ε1": 4.3, "ε2": 24}, "interband_ε2": {"0.5 eV": 54, "0.75 eV": 54, "1 eV": 34, "1.25 eV": 28, "1.5 eV": 26, "2 eV": 23, "3 eV": 17, "5 eV": 11}, "colour_CIELAB": {"L*": 78, "a*": -1, "b*": 3, "C*": 3}, "sunlight_absorbed_by_an_opaque_piece_percent": 43, "daylight_through_a_10_nm_film_percent": 19, "width_of_hyperbolic_range_eV": 0.0, "absorption_of_a_small_sphere_in_water_um2_per_um3": {"400 to 700 nm": 12, "700 to 1350 nm": 4.5}, "mean_interband_ε2_from_800_to_2500_nm": 39}, "ground_state": {"method": "r²SCAN", "program": "dft", "energy_above_hull_meV_per_atom": 98, "magnetic_order": "none"}, "notes_on_the_results": {"notes": ["The free electrons' plasma energy is 3.22 eV (3.7 along b, 3.4 perpendicular to the bc plane and 2.4 along c). The plasmon is given for light polarised in the direction in which the crystal conducts best. That polarisation's ε₁ first rises through zero at 0.46 eV, but with an ε₂ of 96 that is too damped to count as a plasmon. The lowest zero that is sharp, or has little loss, is the plasmon at 18.19 eV.", "Up to 8 eV, the mean ε₂ of the transitions between bands has a local peak of 59 at 0.6 eV. For light polarised in the direction in which the crystal conducts best, the ε₂ of the transitions between bands is already over 1 at 0.3 eV, the lowest energy that is looked at, so no onset is given. A clear window, in which it stays under 1 just above the plasmon, is looked for only where the plasmon lies under 5 eV.", "At 633 nm, by axis, ε is −2.7 + 23i along b, 6.4 + 24i at 25° from a and 9.2 + 25i at 15° from c. Depending on the polarisation, the reflectance runs from 53 to 58%, a contrast of 6 points by the unrounded values.", "The absorption of a small sphere of it in water has no strong, clear peak between 0.5 and 5 eV, but rises to 49 μm² per μm³ by 5 eV. The sphere's plasmon needs ε₁ near −3.5 and a small ε₂.", "From 2.99 eV to 4.35 eV, ε₁ is negative for one polarisation and positive for another, and that is the widest of several such stretches. But to count as hyperbolic it has to be larger in size than ε₂ in both, and no such range is 0.05 eV wide. Within that stretch it comes nearest at 3.34 eV, where ε is −2.1 + 16i along b and 2.2 + 17i along c."]}, "run_times": {"this_property": ["r²SCAN single point with independent-particle optics (10 atoms, 360 k-points, 114 bands, k·p interpolation between the k-points): 2.4 min on 4 vCPUs (Intel Xeon)."]}}